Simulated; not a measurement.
{"formula": "Cs2NbI4F2", "space_group": "I4/mmm", "property": "magnetic ground state among collinear orders", "method": {"name": "r²SCAN+rVV10", "program": "dft", "known_error": "On insulators without a U in our tests, it told rightly whether a magnet has a net moment or is an antiferromagnet in 124 of 135, missed measured ordered moments by 0.4 μB on average, and gave an order to 9 of 22 that really have none. Its competing phases and elements may have used any of our builds. Put on one zero, their energies agreed within 0.13 meV per atom in nine of ten, but about one magnetic run in fifty ended in another state."}, "notes": ["The moments are spins alone, and a site's is that within a sphere whose radius is about 0.4 of its atom's shortest bond. That holds only a third to three quarters of a 4d or 5d ion's spin.", "The values with spin–orbit coupling rest on a further run, with no atom moved and the spins started along c. All the others leave it out.", "Without a U, the gap in r²SCAN+rVV10 of a compound with moments on an open d shell can be several times too narrow."], "caution": "Some of these results are doubtful; see the notes after them.", "structure": {"cell": {"a": 8.342, "c": 10.077}, "sites": [["Cs", "4d", 0, 0.5, 0.25], ["Nb", "2a", 0, 0, 0], ["I", "8h", 0.2425, 0.2425, 0], ["F", "4e", 0, 0, 0.1874]], "relaxed_in": "r²SCAN+rVV10", "starting_structure": "a calculated one, made by putting other elements into a structure from the Materials Project or the Crystallography Open Database and relaxing it with the learned potential PET-OMat"}, "values": {"magnetic_order": "antiferromagnetic", "kind_of_order_is_decided_in_this_method": true, "net_moment_μB_per_formula_unit": 0.0, "site_moments_μB": {"Nb": [0.39, -0.39]}, "with_spin_orbit": {"sizes_of_spin_moments_μB": {"Nb": 0.39}}, "without_it_on_the_same_k_points": {"sizes_of_spin_moments_μB": {"Nb": 0.39}}, "list_of_orders": [{"order": "the ground state's order (spins opposed in half of the Nb–Nb pairs at 7.76 Å)", "energy_meV_per_magnetic_atom": -4.1}, {"order": "spins opposed in all of the Nb–Nb pairs at 7.76 Å", "energy_meV_per_magnetic_atom": -0.1}, {"order": "parallel spins", "energy_meV_per_magnetic_atom": 0}, {"order": "no moments", "energy_meV_per_magnetic_atom": 420}]}, "ground_state": {"method": "r²SCAN+rVV10", "program": "dft", "energy_above_hull_meV_per_atom": 20}, "notes_on_the_results": {"notes": ["By their coarse meshes of k-points, the list's energies can be several meV off.", "Spins are opposed in half of the Nb–Nb pairs at 7.76 Å and in all at 8.34 Å. The spins form alternating (110) layers, 5.9 Å apart. With its spins parallel, the net moment is 1.00 μB per formula unit, which counts the spin outside the spheres too.", "This is the lowest state found from seven collinear starts. The list's distances and energies, per Nb, are from rougher runs with fewer k-points, on the structure relaxed from parallel spins. With the full k-points, and relaxed only where that promised a gain, this state lies 4.1 meV per Nb below parallel spins. Relaxing this order promised next to no gain, so its structure is the one to which the parallel start relaxed. In the list, the state at +420 is a metal."]}}